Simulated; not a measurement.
{"formula": "CuSb", "space_group": "Cmcm", "property": "orbital make-up of the electronic states", "method": {"name": "r²SCAN, with Löwdin's projections of the states", "program": "our DFT code", "known_error": "In our tests on 61 crystals, our DFT code and VASP agreed within 0.05 eV on a centre and 1 point on a share nine times in ten, but another choice of orbitals often changes a share by 10 to 60% of itself, and typically moves a centre by 0.1 eV, or by 0.3 for an early metal's d and 0.7 for a metal's p."}, "notes": ["Our DFT code projects the states on free atoms' orbitals, made orthogonal by Löwdin's method, and our own script averages over energy, so counts and shares are approximate.", "A shell's centre is the mean energy of the middle 80% of its filled states, over all its element's atoms, and its marks are the means around their 10% and 90% points. Its count includes its share of the bonds, so a formally empty shell has one too.", "Energies are from the Fermi level, and states are counted down to −12 eV, or −17 for Sb 5s and Sb 5p. A shell may have gaps between its marks, so its centre is a mean and needn't be a level. Weight in a distant band can pull a mark far out, and the centre too.", "Densities of states are of both spins, and are converged to about 5%, except beside narrow peaks and in dips. Those at the Fermi level are averaged over about 0.1 eV, so beside a steep edge they take in its tail.", "The rest of the states lies in shells that aren't named, such as most elements' outer s, or in no orbital, as between the atoms. Most metals' empty p shells aren't projected on, so their neighbours' counts and shares take in part of that weight.", "These states are calculated without spin–orbit coupling, which would split Sb 5p."], "structure": {"cell": {"a": 4.747, "b": 7.894, "c": 4.481}, "sites": [["Cu", "4c", 0, 0.0756, 0.25], ["Sb", "4c", 0, 0.7408, 0.25]], "relaxed_in": "r²SCAN", "starting_structure": "a calculated one from the Alexandria database"}, "values": {"filled_shells": {"Cu 3d": {"electrons_per_atom": 9.7, "centre_eV": -3.3, "lower_mark_eV": -4.3, "upper_mark_eV": -2.3}, "Sb 5s": {"electrons_per_atom": 1.8, "centre_eV": -9.31, "lower_mark_eV": -11.6, "upper_mark_eV": -2.9}, "Sb 5p": {"electrons_per_atom": 3.5, "centre_eV": -3.38, "lower_mark_eV": -6.8, "upper_mark_eV": -0.7}}, "states_at_the_fermi_level_per_eV_per_atom": 0.32, "mean_states_per_eV_per_atom_in_ranges_from_the_fermi_level": {"−1.5 to 0 eV": 0.46, "−0.3 to 0 eV": 0.31, "0 to 0.3 eV": 0.34, "0 to 1.5 eV": 0.28}, "shares_at_the_fermi_level_percent": {"Sb 5p": 66, "Cu 3d": 17, "Sb 5s": 7, "the rest": 10}, "states_at_the_fermi_level_per_eV_per_atom_of_its_element": {"Cu 3d": 0.11, "Sb 5s": 0.043, "Sb 5p": 0.42}}, "ground_state": {"method": "r²SCAN", "program": "our DFT code", "energy_above_hull_meV_per_atom": 72, "magnetic_order": "none"}, "notes_on_the_results": {"notes": ["Within 1.5 eV of the Fermi level the density of states, per eV and atom and averaged over about 0.1 eV, is highest (0.64) at the lower end of that range. Within 1.5 eV of the Fermi level it is lowest (0.23) at +1.15 eV.", "The remaining notes are on the crystal's structure and ground state.", "Another structure of this formula, one from Alexandria in space group P6_3/mmc, lies 33 meV per atom below the crystal."]}, "run_times": {"this_property": ["Our DFT code, r²SCAN single point with density of states (4 atoms, 648 k-points, 3,840-point k-mesh for the density of states): 39 s on 4 vCPUs (AMD EPYC)."]}}